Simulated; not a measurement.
{"formula": "MnFePt2", "space_group": "P4/mmm", "property": "magnetic ground state among collinear orders", "method": {"name": "r²SCAN", "program": "dft", "known_error": "On metals of V to Ni other than oxides and halides in our tests, it told rightly whether a magnet has a net moment or is an antiferromagnet in 82 of 96, made strong magnets' net moments 14% too large on average, and gave moments to 13 of 22 that have no magnetic order. Its competing phases and elements may have used any of our builds. Put on one zero, their energies agreed within 0.13 meV per atom in nine of ten, but about one magnetic run in fifty ended in another state."}, "notes": ["The moments are spins alone, and a site's is that within a sphere whose radius is about 0.4 of its atom's shortest bond.", "The values with spin–orbit coupling rest on a further run, with no atom moved and the spins started along c. All the others leave it out.", "Moments that are too large can reverse the polarisation's sign, as they do in iron.", "r²SCAN puts the magnetic metals Cr, Fe and Co too low in energy beside many of their compounds, so one that has been made can seem unstable, most of all where that element is among its competing phases.", "In our tests r²SCAN made most magnetic metals' net moments too large, a few by over half. A weak moment can be several times too large, and even a large one may not be real."], "caution": "Some of these results are doubtful; see the notes after them.", "values": {"magnetic_order": "ferrimagnetic", "kind_of_order_is_decided_in_this_method": true, "net_moment_μB_per_formula_unit": 3.68, "magnetisation_T": 0.75, "site_moments_μB": {"Mn": [3.98, -3.98], "Fe": [3.37, 3.29], "Pt": 0.24}, "spin_polarisation_at_fermi_level_percent": -60, "with_spin_orbit": {"sizes_of_spin_moments_μB": {"Mn": 3.97, "Fe": 3.33, "Pt": 0.23}, "net_spin_moment_μB_per_formula_unit": 3.67}, "without_it_on_the_same_k_points": {"sizes_of_spin_moments_μB": {"Mn": 3.98, "Fe": 3.33, "Pt": 0.23}, "net_spin_moment_μB_per_formula_unit": 3.67}, "list_of_orders": [{"order": "the ground state's order (spins opposed in all of the Mn–Mn pairs at 2.82 Å, none of the Fe–Fe pairs at 2.82 Å and half of the Fe–Mn pairs at 3.63 Å)", "energy_meV_per_magnetic_atom": -112}, {"order": "spins opposed in all of the Mn–Mn pairs at 2.82 Å, all of the Fe–Fe pairs at 2.82 Å and all of the Fe–Mn pairs at 3.63 Å", "energy_meV_per_magnetic_atom": -112}, {"order": "spins opposed in half of the Mn–Mn pairs at 2.82 Å, half of the Fe–Fe pairs at 2.82 Å and none of the Fe–Mn pairs at 3.63 Å", "energy_meV_per_magnetic_atom": -105}, {"order": "Fe opposed to Mn (spins opposed in none of the Mn–Mn pairs at 2.82 Å, none of the Fe–Fe pairs at 2.82 Å and all of the Fe–Mn pairs at 3.63 Å)", "energy_meV_per_magnetic_atom": -31}, {"order": "parallel spins", "energy_meV_per_magnetic_atom": 0}]}, "structure": {"cell": {"a": 2.787, "c": 7.357}, "sites": [["Mn", "1a", 0, 0, 0], ["Fe", "1b", 0, 0, 0.5], ["Pt", "2h", 0.5, 0.5, 0.2543]], "relaxed_in": "r²SCAN", "starting_structure": "a calculated one from the Alexandria database"}, "ground_state": {"method": "r²SCAN", "program": "dft", "energy_above_hull_meV_per_atom": 15}, "notes_on_the_results": {"notes": ["By their coarse meshes of k-points, the list's energies can be several meV off.", "The polarisation is averaged over about 0.1 eV, and is negative since it favours the minority spin.", "Spins are opposed in all of the Mn–Mn pairs at 2.79 Å and in half of the Fe–Mn pairs at 3.68 Å.", "This is the lowest state found from 12 collinear starts. The list's distances and energies, per Mn or Fe atom, are from rougher runs with fewer k-points, on the structure relaxed from parallel spins. With the two compared states relaxed and with the full k-points, this state lies 121 meV per Mn or Fe atom below parallel spins. The list leaves out further states, from −52 up."]}}